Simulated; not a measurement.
{"formula": "ScPdAu6", "space_group": "C2/m", "property": "electric field gradients and quadrupole couplings", "method": {"name": "r²SCAN", "program": "our DFT code", "known_error": "These runs use's own PAW data, which differ from the ground state's."}, "notes": ["The gradients are for atoms at rest. Vzz is the tensor's principal value of largest size. A coupling is the size of eQVzz/h, for the isotope's tabulated quadrupole moment Q (Stone, IAEA, INDC(NDS)-0833, 2021). A site's number counts its element's sites in the structure's order.", "Spin–orbit coupling is left out, which can move the gradients at and beside Au. In our tests it moved some heavy elements' by next to nothing, and Bi's in Bi₂Se₃ by over half."], "caution": "Some of these results are doubtful; see the notes after them.", "structure": {"cell": {"a": 9.113, "b": 4.123, "c": 8.331, "beta": 117.48}, "sites": [["Sc", "2a", 0, 0, 0], ["Pd", "2c", 0, 0, 0.5], ["Au", "4i", 0.2467, 0, 0.3754], ["Au", "4i", 0.2498, 0, 0.8723], ["Au", "4i", 0.4987, 0, 0.2503]], "relaxed_in": "r²SCAN", "starting_structure": "a calculated one from the Alexandria database"}, "values": {"sites": {"Sc": {"Vzz_1e21_V_per_m2": 0.8, "asymmetry": 0.56, "isotope": "45Sc", "quadrupole_coupling_size_MHz": 4.27, "highest_NQR_line_MHz": 0.886}, "Pd": {"Vzz_1e21_V_per_m2": -1.66, "asymmetry": 0.65, "isotope": "105Pd", "quadrupole_coupling_size_MHz": 26.5, "highest_NQR_line_MHz": 7.44}, "Au1": {"Vzz_1e21_V_per_m2": 7.75, "asymmetry": 0.19, "Vzz_axis": "along its bonds to Au and Sc", "isotope": "197Au", "quadrupole_coupling_size_MHz": 102, "highest_NQR_line_MHz": 51.5}, "Au2": {"Vzz_1e21_V_per_m2": -8.34, "asymmetry": 0.43, "Vzz_axis": "at 16° to its shortest bond (to Pd)", "isotope": "197Au", "quadrupole_coupling_size_MHz": 110, "highest_NQR_line_MHz": 56.8}, "Au3": {"Vzz_1e21_V_per_m2": -4.61, "asymmetry": 0.52, "Vzz_axis": "at 47° to its shortest bond (to Au)", "isotope": "197Au", "quadrupole_coupling_size_MHz": 61.0, "highest_NQR_line_MHz": 31.8}}}, "ground_state": {"method": "r²SCAN", "program": "our DFT code", "energy_above_hull_meV_per_atom": 30, "magnetic_order": "none"}, "notes_on_the_results": {"notes": ["By Löwdin's projections in our DFT code, Au1's d orbitals hold 9.73 electrons, and dxy + dx²−y² − (dxz + dyz)/2 − dz² is +0.03, with z along the axis of Vzz; Au2's d orbitals hold 9.68 electrons, and dxy + dx²−y² − (dxz + dyz)/2 − dz² is −0.02, with z along the axis of Vzz; Au3's d orbitals hold 9.72 electrons, and dxy + dx²−y² − (dxz + dyz)/2 − dz² is −0.02, with z along the axis of Vzz. These counts move charge from anions to cations, so they compare only between sites with like neighbours, and to about 0.03 electron. A positive imbalance makes Vzz more positive, but uneven p orbitals, which aren't counted, often outweigh it.", "The gradient at Pd is what is left of large parts that cancel. In our repeats of gradients over 0.3 × 10²¹ V/m² that passed our other checks, our DFT code's and VASP's sizes differed by over a quarter at 3 of 36 sites of Pd.", "The gradient at Au1, Au2 and Au3 is less sure than the known error says. Those of linear gold(I) were 11 to 38% too small, and those of square-planar gold(III) up to 1.9 mm/s off, most of all where the measured one is near zero.", "At Sc and Pd, a coarser mesh of k-points may change the gradient by up to a quarter, or by 0.04 × 10²¹ V/m² where it is small."]}, "run_times": {"this_property": ["Our DFT code, r²SCAN single point with electric field gradients (8 atoms, 2,880 k-points): 43 s on 16 vCPUs (Intel Xeon).", "Our DFT code, r²SCAN single point with electric field gradients on a coarser k-mesh as a check (8 atoms, 1,512 k-points): 2.1 min on 4 vCPUs (Intel Xeon).", "Our DFT code, r²SCAN single point (8 atoms, 675 k-points): 15 s on 16 vCPUs (AMD EPYC).", "Together these used 24 vCPU-minutes."]}}